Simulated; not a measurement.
{"series": "A free film of polar orthorhombic (Pca2₁) ZrO2 with (111) faces, 5 layers of cations thick, at its crystal's own lattice, with both faces ended alike", "what_changes": "the ending", "about": "These values are gathered from the members' own records, and the series may have further members that aren't given here. A pair of members is compared in the methods that have both. The methods disagree on it if two put it in opposite orders, each by more than any stated margin, and it's otherwise too close to tell if one is within that margin. Signs are counted likewise. A percentage is null where the mean size is within the margin. Agreement between methods doesn't show that they're right.", "quantities": [{"quantity": "the film's gap, in eV", "methods_and_checks": [{"for": ["bare"], "about": "Single points, in VASP unless another code is named, on r²SCAN+rVV10 structures that the learned potential PET-MAD searched, at 0 K with static nuclei. One-shot HSE06 is HSE06's energy and levels on r²SCAN+rVV10's orbitals, without self-consistency. The crystals' ionisation energies in HSE06, one-shot or self-consistent, against 9 from photoemission on oxides and GaN: 7% off on average (our mark is 10%), and 3 are too large in size; the changes between them are 71% off (mark 50%), and 24 of 27 go the right way. This missed our marks. A search with twice the effort, from another seed, found a lower form, by over 0.02 J/m², in 0 of 40 bare films that keep their phase. The largest gain was 0.00 J/m², or 0% of their mean surface energy. The records give the forms so found, but a film with no such start may have missed as much. One-shot gaps are wider than self-consistent ones by 10% in TiO2, 32% in CeO2, and within 5% of them in our other compounds that had both."}, {"for": ["1 × (H2O taken up) on each face", "2 × (H2O taken up) on each face", "3 × (H2O taken up) on each face", "4 × (H2O taken up) on each face", "5 × (H2O taken up) on each face", "6 × (H2O taken up) on each face", "1 × (HF taken up) on each face", "4 × (HF taken up) on each face", "1 × (HCl taken up) on each face", "3 × (HCl taken up) on each face", "1 × (NH3 taken up) on each face", "3 × (NH3 taken up) on each face", "2 × (O replaced by NH) on each face", "4 × (O replaced by NH) on each face"], "about": "Single points, in VASP unless another code is named, on r²SCAN+rVV10 structures that the learned potential PET-MAD searched, at 0 K with static nuclei. One-shot HSE06 is HSE06's energy and levels on r²SCAN+rVV10's orbitals, without self-consistency. The crystals' ionisation energies in HSE06, one-shot or self-consistent, against 9 from photoemission on oxides and GaN: 7% off on average (our mark is 10%), and 3 are too large in size; the changes between them are 71% off (mark 50%), and 24 of 27 go the right way. This missed our marks. A search with twice the effort, from another seed, found a lower form, by over 0.02 J/m², in 3 of 34 films with an ending or moved ions that keep their phase. The largest gain was 0.09 J/m², or 8% of their mean surface energy. The records give the forms so found, but a film with no such start may have missed as much. With hydrogen on the faces, the levels depend on which of several nearly tied arrangements is lowest. In 33 of our first 94 watered films with several forms, those within 0.1 eV of each other differed by over 0.5 eV in the vacuum's step, and by up to 1.9 eV, or 30% of an ionisation energy. One-shot gaps are wider than self-consistent ones by 10% in TiO2, 32% in CeO2, and within 5% of them in our other compounds that had both."}, {"for": ["1 × (O replaced by 2 F) on each face", "2 × (O replaced by 2 F) on each face", "4 × (O replaced by 2 F) on each face", "1 × (O replaced by 2 Cl) on each face", "1 × (3 O replaced by 2 N) on each face", "1 × (O added as a peroxide) on each face", "4 × (O added as a peroxide) on each face"], "about": "Single points, in VASP unless another code is named, on r²SCAN+rVV10 structures that the learned potential PET-MAD searched, at 0 K with static nuclei. One-shot HSE06 is HSE06's energy and levels on r²SCAN+rVV10's orbitals, without self-consistency. The crystals' ionisation energies in HSE06, one-shot or self-consistent, against 9 from photoemission on oxides and GaN: 7% off on average (our mark is 10%), and 3 are too large in size; the changes between them are 71% off (mark 50%), and 24 of 27 go the right way. This missed our marks. A search with twice the effort, from another seed, found a lower form, by over 0.02 J/m², in 3 of 34 films with an ending or moved ions that keep their phase. The largest gain was 0.09 J/m², or 8% of their mean surface energy. The records give the forms so found, but a film with no such start may have missed as much. One-shot gaps are wider than self-consistent ones by 10% in TiO2, 32% in CeO2, and within 5% of them in our other compounds that had both."}], "members": [{"member": "bare", "note": "Its faces have over 11 μC/cm² of uncancelled charge.", "r²SCAN+rVV10": 2.89, "one-shot HSE06": 4.1}, {"member": "1 × (H2O taken up) on each face", "note": "A film that we count as having left this phase is 0.04 J/m² lower in r²SCAN+rVV10. Its faces have over 11 μC/cm² of uncancelled charge.", "r²SCAN+rVV10": 3.33, "one-shot HSE06": 4.55}, {"member": "2 × (H2O taken up) on each face", "note": "A film that we count as having left this phase is 0.01 J/m² lower in r²SCAN+rVV10. Its faces have over 11 μC/cm² of uncancelled charge.", "r²SCAN+rVV10": 3.44, "one-shot HSE06": 4.7}, {"member": "3 × (H2O taken up) on each face", "note": "Its faces have over 11 μC/cm² of uncancelled charge.", "r²SCAN+rVV10": 3.59, "one-shot HSE06": 4.85}, {"member": "4 × (H2O taken up) on each face", "note": "Its faces have over 11 μC/cm² of uncancelled charge. Some of its molecules are on no cation, and its levels depend on how those are turned, so they aren't compared."}, {"member": "5 × (H2O taken up) on each face", "note": "Its faces have over 11 μC/cm² of uncancelled charge. Some of its molecules are on no cation, and its levels depend on how those are turned, so they aren't compared."}, {"member": "6 × (H2O taken up) on each face", "note": "Its faces have over 11 μC/cm² of uncancelled charge. Some of its molecules are on no cation, and its levels depend on how those are turned, so they aren't compared."}, {"member": "1 × (HF taken up) on each face", "note": "A film that we count as having left this phase is 0.05 J/m² lower in r²SCAN+rVV10. Its faces have over 11 μC/cm² of uncancelled charge.", "r²SCAN+rVV10": 3.35, "one-shot HSE06": 4.56}, {"member": "4 × (HF taken up) on each face", "note": "Its faces have over 11 μC/cm² of uncancelled charge. Some of its molecules are on no cation, and its levels depend on how those are turned, so they aren't compared."}, {"member": "1 × (HCl taken up) on each face", "note": "A film that we count as having left this phase is 0.05 J/m² lower in r²SCAN+rVV10. Its faces have over 11 μC/cm² of uncancelled charge.", "r²SCAN+rVV10": 3.02, "one-shot HSE06": 4.18}, {"member": "3 × (HCl taken up) on each face", "note": "Its faces have over 11 μC/cm² of uncancelled charge.", "r²SCAN+rVV10": 2.34, "one-shot HSE06": 3.47}, {"member": "1 × (NH3 taken up) on each face", "note": "Its faces have over 11 μC/cm² of uncancelled charge.", "r²SCAN+rVV10": 2.96, "one-shot HSE06": 4.16}, {"member": "3 × (NH3 taken up) on each face", "note": "Its faces have over 11 μC/cm² of uncancelled charge. The first empty level of the film lies so near the vacuum's that it may be a state of the vacuum.", "r²SCAN+rVV10": 2.54, "one-shot HSE06": 3.21}, {"member": "1 × (O replaced by 2 F) on each face", "note": "A film that we count as having left this phase is 0.05 J/m² lower in r²SCAN+rVV10. Its faces have over 11 μC/cm² of uncancelled charge.", "r²SCAN+rVV10": 3.48, "one-shot HSE06": 4.71}, {"member": "2 × (O replaced by 2 F) on each face", "note": "A film that we count as having left this phase is 0.06 J/m² lower in r²SCAN+rVV10. Its faces have over 11 μC/cm² of uncancelled charge.", "r²SCAN+rVV10": 3.68, "one-shot HSE06": 4.96}, {"member": "4 × (O replaced by 2 F) on each face", "note": "Its faces have over 11 μC/cm² of uncancelled charge.", "r²SCAN+rVV10": 3.81, "one-shot HSE06": 5.05}, {"member": "1 × (O replaced by 2 Cl) on each face", "note": "A film that we count as having left this phase is 0.10 J/m² lower in r²SCAN+rVV10. Its faces have over 11 μC/cm² of uncancelled charge.", "r²SCAN+rVV10": 2.88, "one-shot HSE06": 4.04}, {"member": "2 × (O replaced by NH) on each face", "note": "Its faces have over 11 μC/cm² of uncancelled charge.", "r²SCAN+rVV10": 3.19, "one-shot HSE06": 4.34}, {"member": "4 × (O replaced by NH) on each face", "note": "Its faces have over 11 μC/cm² of uncancelled charge.", "r²SCAN+rVV10": 2.92, "one-shot HSE06": 3.85}, {"member": "1 × (3 O replaced by 2 N) on each face", "note": "Its faces have over 11 μC/cm² of uncancelled charge.", "r²SCAN+rVV10": 2.88, "one-shot HSE06": 3.9}, {"member": "1 × (O added as a peroxide) on each face", "note": "A film that we count as having left this phase is 0.07 J/m² lower in r²SCAN+rVV10. Its faces have over 11 μC/cm² of uncancelled charge.", "r²SCAN+rVV10": 1.91, "one-shot HSE06": 3.33}, {"member": "4 × (O added as a peroxide) on each face", "note": "Its faces have over 11 μC/cm² of uncancelled charge. A triplet of the film was tried, and didn't converge.", "r²SCAN+rVV10": 2.26, "one-shot HSE06": 3.68}], "agreement": {"margin": 0.05, "one-shot HSE06 against r²SCAN+rVV10": {"on_each_member's_sign": {"agree": 18, "disagree": 0}, "on_each_pair's_order": {"agree": 139, "disagree": 4, "too_close_to_tell": 10}, "mean_difference": 1.18, "mean_absolute_difference_as_percent_of_the_mean_size": 38.9, "mean_absolute_difference_in_changes_between_members_as_percent_of_their_mean_size": 29.3}}}, {"quantity": "the vacuum's level beside the polarisation's negative face, over that beside its positive one, in eV", "methods_and_checks": [{"for": ["bare"], "about": "Single points, in VASP unless another code is named, on r²SCAN+rVV10 structures that the learned potential PET-MAD searched, at 0 K with static nuclei. One-shot HSE06 is HSE06's energy and levels on r²SCAN+rVV10's orbitals, without self-consistency. It hasn't been checked against measurements. A search with twice the effort, from another seed, found a lower form, by over 0.02 J/m², in 0 of 40 bare films that keep their phase. The largest gain was 0.00 J/m², or 0% of their mean surface energy. The records give the forms so found, but a film with no such start may have missed as much."}, {"for": ["1 × (H2O taken up) on each face", "2 × (H2O taken up) on each face", "3 × (H2O taken up) on each face", "1 × (HF taken up) on each face", "1 × (HCl taken up) on each face", "3 × (HCl taken up) on each face", "1 × (NH3 taken up) on each face", "3 × (NH3 taken up) on each face", "2 × (O replaced by NH) on each face", "4 × (O replaced by NH) on each face"], "about": "Single points, in VASP unless another code is named, on r²SCAN+rVV10 structures that the learned potential PET-MAD searched, at 0 K with static nuclei. One-shot HSE06 is HSE06's energy and levels on r²SCAN+rVV10's orbitals, without self-consistency. It hasn't been checked against measurements. A search with twice the effort, from another seed, found a lower form, by over 0.02 J/m², in 3 of 34 films with an ending or moved ions that keep their phase. The largest gain was 0.09 J/m², or 8% of their mean surface energy. The records give the forms so found, but a film with no such start may have missed as much. With hydrogen on the faces, the levels depend on which of several nearly tied arrangements is lowest. In 33 of our first 94 watered films with several forms, those within 0.1 eV of each other differed by over 0.5 eV in the vacuum's step, and by up to 1.9 eV, or 30% of an ionisation energy."}, {"for": ["1 × (O replaced by 2 F) on each face", "2 × (O replaced by 2 F) on each face", "4 × (O replaced by 2 F) on each face", "1 × (O replaced by 2 Cl) on each face", "1 × (3 O replaced by 2 N) on each face", "1 × (O added as a peroxide) on each face", "4 × (O added as a peroxide) on each face"], "about": "Single points, in VASP unless another code is named, on r²SCAN+rVV10 structures that the learned potential PET-MAD searched, at 0 K with static nuclei. One-shot HSE06 is HSE06's energy and levels on r²SCAN+rVV10's orbitals, without self-consistency. It hasn't been checked against measurements. A search with twice the effort, from another seed, found a lower form, by over 0.02 J/m², in 3 of 34 films with an ending or moved ions that keep their phase. The largest gain was 0.09 J/m², or 8% of their mean surface energy. The records give the forms so found, but a film with no such start may have missed as much."}], "members": [{"member": "bare", "note": "Its faces have over 11 μC/cm² of uncancelled charge.", "r²SCAN+rVV10": 1.44, "r²SCAN": 1.44, "PBEsol": 1.31, "LDA": 1.32}, {"member": "1 × (H2O taken up) on each face", "note": "A film that we count as having left this phase is 0.04 J/m² lower in r²SCAN+rVV10. Its faces have over 11 μC/cm² of uncancelled charge.", "r²SCAN+rVV10": 1.55, "r²SCAN": 1.55, "PBEsol": 1.42, "LDA": 1.44}, {"member": "2 × (H2O taken up) on each face", "note": "A film that we count as having left this phase is 0.01 J/m² lower in r²SCAN+rVV10. Its faces have over 11 μC/cm² of uncancelled charge.", "r²SCAN+rVV10": 1.03, "r²SCAN": 1.03, "PBEsol": 0.91, "LDA": 0.92}, {"member": "3 × (H2O taken up) on each face", "note": "Its faces have over 11 μC/cm² of uncancelled charge.", "r²SCAN+rVV10": 1.73, "r²SCAN": 1.73, "PBEsol": 1.57, "LDA": 1.6}, {"member": "1 × (HF taken up) on each face", "note": "A film that we count as having left this phase is 0.05 J/m² lower in r²SCAN+rVV10. Its faces have over 11 μC/cm² of uncancelled charge.", "r²SCAN+rVV10": 1.29, "r²SCAN": 1.29, "PBEsol": 1.17, "LDA": 1.18}, {"member": "1 × (HCl taken up) on each face", "note": "A film that we count as having left this phase is 0.05 J/m² lower in r²SCAN+rVV10. Its faces have over 11 μC/cm² of uncancelled charge.", "r²SCAN+rVV10": 1.35, "r²SCAN": 1.35, "PBEsol": 1.21, "LDA": 1.23}, {"member": "3 × (HCl taken up) on each face", "note": "Its faces have over 11 μC/cm² of uncancelled charge.", "r²SCAN+rVV10": 1.49, "r²SCAN": 1.49, "PBEsol": 1.34, "LDA": 1.37}, {"member": "1 × (NH3 taken up) on each face", "note": "Its faces have over 11 μC/cm² of uncancelled charge.", "r²SCAN+rVV10": 1.41, "r²SCAN": 1.43, "PBEsol": 1.28, "LDA": 1.29}, {"member": "3 × (NH3 taken up) on each face", "note": "Its faces have over 11 μC/cm² of uncancelled charge. The first empty level of the film lies so near the vacuum's that it may be a state of the vacuum.", "r²SCAN+rVV10": 1.31, "r²SCAN": 1.32, "PBEsol": 1.18, "LDA": 1.19}, {"member": "1 × (O replaced by 2 F) on each face", "note": "A film that we count as having left this phase is 0.05 J/m² lower in r²SCAN+rVV10. Its faces have over 11 μC/cm² of uncancelled charge.", "r²SCAN+rVV10": 1.26, "r²SCAN": 1.26, "PBEsol": 1.15, "LDA": 1.16}, {"member": "2 × (O replaced by 2 F) on each face", "note": "A film that we count as having left this phase is 0.06 J/m² lower in r²SCAN+rVV10. Its faces have over 11 μC/cm² of uncancelled charge.", "r²SCAN+rVV10": 1.3, "r²SCAN": 1.3, "PBEsol": 1.18, "LDA": 1.19}, {"member": "4 × (O replaced by 2 F) on each face", "note": "Its faces have over 11 μC/cm² of uncancelled charge.", "r²SCAN+rVV10": 0.38, "r²SCAN": 0.38, "PBEsol": 0.34, "LDA": 0.35}, {"member": "1 × (O replaced by 2 Cl) on each face", "note": "A film that we count as having left this phase is 0.10 J/m² lower in r²SCAN+rVV10. Its faces have over 11 μC/cm² of uncancelled charge.", "r²SCAN+rVV10": 1.6, "r²SCAN": 1.6, "PBEsol": 1.45, "LDA": 1.45}, {"member": "2 × (O replaced by NH) on each face", "note": "Its faces have over 11 μC/cm² of uncancelled charge.", "r²SCAN+rVV10": 1.26, "r²SCAN": 1.26, "PBEsol": 1.16, "LDA": 1.2}, {"member": "4 × (O replaced by NH) on each face", "note": "Its faces have over 11 μC/cm² of uncancelled charge.", "r²SCAN+rVV10": 1.27, "r²SCAN": 1.27, "PBEsol": 1.17, "LDA": 1.21}, {"member": "1 × (3 O replaced by 2 N) on each face", "note": "Its faces have over 11 μC/cm² of uncancelled charge.", "r²SCAN+rVV10": 1.06, "r²SCAN": 1.06, "PBEsol": 0.96, "LDA": 0.96}, {"member": "1 × (O added as a peroxide) on each face", "note": "A film that we count as having left this phase is 0.07 J/m² lower in r²SCAN+rVV10. Its faces have over 11 μC/cm² of uncancelled charge.", "r²SCAN+rVV10": 1.73, "r²SCAN": 1.73, "PBEsol": 1.57, "LDA": 1.58}, {"member": "4 × (O added as a peroxide) on each face", "note": "Its faces have over 11 μC/cm² of uncancelled charge. A triplet of the film was tried, and didn't converge.", "r²SCAN+rVV10": 1.09, "r²SCAN": 1.09, "PBEsol": 0.96, "LDA": 0.98}], "agreement": {"margin": 0.05, "all methods": {"on_each_member's_sign": {"agree": 18, "disagree": 0}, "on_each_pair's_order": {"agree": 126, "disagree": 0, "too_close_to_tell": 27}}, "r²SCAN against r²SCAN+rVV10": {"on_each_member's_sign": {"agree": 18, "disagree": 0}, "on_each_pair's_order": {"agree": 130, "disagree": 0, "too_close_to_tell": 23}, "mean_difference": 0.00167, "mean_absolute_difference_as_percent_of_the_mean_size": 0.1, "mean_absolute_difference_in_changes_between_members_as_percent_of_their_mean_size": 1.0}, "PBEsol against r²SCAN+rVV10": {"on_each_member's_sign": {"agree": 18, "disagree": 0}, "on_each_pair's_order": {"agree": 126, "disagree": 0, "too_close_to_tell": 27}, "mean_difference": -0.123, "mean_absolute_difference_as_percent_of_the_mean_size": 9.4, "mean_absolute_difference_in_changes_between_members_as_percent_of_their_mean_size": 9.2}, "LDA against r²SCAN+rVV10": {"on_each_member's_sign": {"agree": 18, "disagree": 0}, "on_each_pair's_order": {"agree": 127, "disagree": 0, "too_close_to_tell": 26}, "mean_difference": -0.107, "mean_absolute_difference_as_percent_of_the_mean_size": 8.2, "mean_absolute_difference_in_changes_between_members_as_percent_of_their_mean_size": 9.7}}}, {"quantity": "the polar shift in the film's middle, as a percentage of the crystal's", "methods_and_checks": [{"for": ["bare"], "about": "Single points, in VASP unless another code is named, on r²SCAN+rVV10 structures that the learned potential PET-MAD searched, at 0 K with static nuclei. One-shot HSE06 is HSE06's energy and levels on r²SCAN+rVV10's orbitals, without self-consistency. It hasn't been checked against measurements. A search with twice the effort, from another seed, found a lower form, by over 0.02 J/m², in 0 of 40 bare films that keep their phase. The largest gain was 0.00 J/m², or 0% of their mean surface energy. The records give the forms so found, but a film with no such start may have missed as much."}, {"for": ["1 × (H2O taken up) on each face", "2 × (H2O taken up) on each face", "3 × (H2O taken up) on each face", "4 × (H2O taken up) on each face", "5 × (H2O taken up) on each face", "6 × (H2O taken up) on each face", "1 × (HF taken up) on each face", "4 × (HF taken up) on each face", "1 × (HCl taken up) on each face", "3 × (HCl taken up) on each face", "1 × (NH3 taken up) on each face", "3 × (NH3 taken up) on each face", "2 × (O replaced by NH) on each face", "4 × (O replaced by NH) on each face"], "about": "Single points, in VASP unless another code is named, on r²SCAN+rVV10 structures that the learned potential PET-MAD searched, at 0 K with static nuclei. One-shot HSE06 is HSE06's energy and levels on r²SCAN+rVV10's orbitals, without self-consistency. It hasn't been checked against measurements. A search with twice the effort, from another seed, found a lower form, by over 0.02 J/m², in 3 of 34 films with an ending or moved ions that keep their phase. The largest gain was 0.09 J/m², or 8% of their mean surface energy. The records give the forms so found, but a film with no such start may have missed as much. With hydrogen on the faces, the levels depend on which of several nearly tied arrangements is lowest. In 33 of our first 94 watered films with several forms, those within 0.1 eV of each other differed by over 0.5 eV in the vacuum's step, and by up to 1.9 eV, or 30% of an ionisation energy."}, {"for": ["1 × (O replaced by 2 F) on each face", "2 × (O replaced by 2 F) on each face", "4 × (O replaced by 2 F) on each face", "1 × (O replaced by 2 Cl) on each face", "1 × (3 O replaced by 2 N) on each face", "1 × (O added as a peroxide) on each face", "4 × (O added as a peroxide) on each face"], "about": "Single points, in VASP unless another code is named, on r²SCAN+rVV10 structures that the learned potential PET-MAD searched, at 0 K with static nuclei. One-shot HSE06 is HSE06's energy and levels on r²SCAN+rVV10's orbitals, without self-consistency. It hasn't been checked against measurements. A search with twice the effort, from another seed, found a lower form, by over 0.02 J/m², in 3 of 34 films with an ending or moved ions that keep their phase. The largest gain was 0.09 J/m², or 8% of their mean surface energy. The records give the forms so found, but a film with no such start may have missed as much."}], "members": [{"member": "bare", "note": "Its faces have over 11 μC/cm² of uncancelled charge.", "r²SCAN+rVV10": 74.0}, {"member": "1 × (H2O taken up) on each face", "note": "A film that we count as having left this phase is 0.04 J/m² lower in r²SCAN+rVV10. Its faces have over 11 μC/cm² of uncancelled charge.", "r²SCAN+rVV10": 65.0}, {"member": "2 × (H2O taken up) on each face", "note": "A film that we count as having left this phase is 0.01 J/m² lower in r²SCAN+rVV10. Its faces have over 11 μC/cm² of uncancelled charge.", "r²SCAN+rVV10": 64.0}, {"member": "3 × (H2O taken up) on each face", "note": "Its faces have over 11 μC/cm² of uncancelled charge.", "r²SCAN+rVV10": 68.0}, {"member": "4 × (H2O taken up) on each face", "note": "Its faces have over 11 μC/cm² of uncancelled charge. Some of its molecules are on no cation, and its levels depend on how those are turned, so they aren't compared.", "r²SCAN+rVV10": 69.0}, {"member": "5 × (H2O taken up) on each face", "note": "Its faces have over 11 μC/cm² of uncancelled charge. Some of its molecules are on no cation, and its levels depend on how those are turned, so they aren't compared.", "r²SCAN+rVV10": 69.0}, {"member": "6 × (H2O taken up) on each face", "note": "Its faces have over 11 μC/cm² of uncancelled charge. Some of its molecules are on no cation, and its levels depend on how those are turned, so they aren't compared.", "r²SCAN+rVV10": 70.0}, {"member": "1 × (HF taken up) on each face", "note": "A film that we count as having left this phase is 0.05 J/m² lower in r²SCAN+rVV10. Its faces have over 11 μC/cm² of uncancelled charge.", "r²SCAN+rVV10": 64.0}, {"member": "4 × (HF taken up) on each face", "note": "Its faces have over 11 μC/cm² of uncancelled charge. Some of its molecules are on no cation, and its levels depend on how those are turned, so they aren't compared.", "r²SCAN+rVV10": 74.0}, {"member": "1 × (HCl taken up) on each face", "note": "A film that we count as having left this phase is 0.05 J/m² lower in r²SCAN+rVV10. Its faces have over 11 μC/cm² of uncancelled charge.", "r²SCAN+rVV10": 64.0}, {"member": "3 × (HCl taken up) on each face", "note": "Its faces have over 11 μC/cm² of uncancelled charge.", "r²SCAN+rVV10": 72.0}, {"member": "1 × (NH3 taken up) on each face", "note": "Its faces have over 11 μC/cm² of uncancelled charge.", "r²SCAN+rVV10": 70.0}, {"member": "3 × (NH3 taken up) on each face", "note": "Its faces have over 11 μC/cm² of uncancelled charge. The first empty level of the film lies so near the vacuum's that it may be a state of the vacuum.", "r²SCAN+rVV10": 75.0}, {"member": "1 × (O replaced by 2 F) on each face", "note": "A film that we count as having left this phase is 0.05 J/m² lower in r²SCAN+rVV10. Its faces have over 11 μC/cm² of uncancelled charge.", "r²SCAN+rVV10": 62.0}, {"member": "2 × (O replaced by 2 F) on each face", "note": "A film that we count as having left this phase is 0.06 J/m² lower in r²SCAN+rVV10. Its faces have over 11 μC/cm² of uncancelled charge.", "r²SCAN+rVV10": 62.0}, {"member": "4 × (O replaced by 2 F) on each face", "note": "Its faces have over 11 μC/cm² of uncancelled charge.", "r²SCAN+rVV10": 79.0}, {"member": "1 × (O replaced by 2 Cl) on each face", "note": "A film that we count as having left this phase is 0.10 J/m² lower in r²SCAN+rVV10. Its faces have over 11 μC/cm² of uncancelled charge.", "r²SCAN+rVV10": 60.0}, {"member": "2 × (O replaced by NH) on each face", "note": "Its faces have over 11 μC/cm² of uncancelled charge.", "r²SCAN+rVV10": 76.0}, {"member": "4 × (O replaced by NH) on each face", "note": "Its faces have over 11 μC/cm² of uncancelled charge.", "r²SCAN+rVV10": 72.0}, {"member": "1 × (3 O replaced by 2 N) on each face", "note": "Its faces have over 11 μC/cm² of uncancelled charge.", "r²SCAN+rVV10": 60.0}, {"member": "1 × (O added as a peroxide) on each face", "note": "A film that we count as having left this phase is 0.07 J/m² lower in r²SCAN+rVV10. Its faces have over 11 μC/cm² of uncancelled charge.", "r²SCAN+rVV10": 69.0}, {"member": "4 × (O added as a peroxide) on each face", "note": "Its faces have over 11 μC/cm² of uncancelled charge. A triplet of the film was tried, and didn't converge.", "r²SCAN+rVV10": 69.0}]}, {"quantity": "the film's energy over the compound's usual crystal, against free H2O at 0 K, in meV per cation", "methods_and_checks": ["Single points, in VASP unless another code is named, on r²SCAN+rVV10 structures that the learned potential PET-MAD searched, at 0 K with static nuclei. One-shot HSE06 is HSE06's energy and levels on r²SCAN+rVV10's orbitals, without self-consistency. r²SCAN+rVV10's adsorption energies of water, with no vibrations, against 10 heats measured on oxides' powders: 39% off on average (our mark is 25%), and 10 are too large in size; the changes between them are 59% off (mark 50%), and 26 of 33 go the right way. This missed our marks. r²SCAN+rVV10's adsorption energies of water and ammonia, with no vibrations, against 6 from thermal desorption off single faces of TiO2 and MgO: 24% off on average (our mark is 25%), and 5 are too large in size; the changes between them are 40% off (mark 50%), and 6 of 6 go the right way. This met our marks. r²SCAN+rVV10's surface energies with water, against 7 measured on powders: 62% off on average (our mark is 25%), and 0 are too large in size; the changes between them are 92% off (mark 50%), and 13 of 17 go the right way. This missed our marks. A search with twice the effort, from another seed, found a lower form, by over 0.02 J/m², in 3 of 34 films with an ending or moved ions that keep their phase. The largest gain was 0.09 J/m², or 8% of their mean surface energy. The records give the forms so found, but a film with no such start may have missed as much."], "members": [{"member": "1 × (H2O taken up) on each face", "note": "A film that we count as having left this phase is 0.04 J/m² lower in r²SCAN+rVV10. Its faces have over 11 μC/cm² of uncancelled charge.", "r²SCAN+rVV10": 321.6, "r²SCAN": 281.8, "PBEsol": 268.6, "LDA": 282.2, "one-shot HSE06": 276.3}, {"member": "2 × (H2O taken up) on each face", "note": "A film that we count as having left this phase is 0.01 J/m² lower in r²SCAN+rVV10. Its faces have over 11 μC/cm² of uncancelled charge.", "r²SCAN+rVV10": 195.7, "r²SCAN": 169.2, "PBEsol": 162.2, "LDA": 139.8, "one-shot HSE06": 179.3}, {"member": "3 × (H2O taken up) on each face", "note": "Its faces have over 11 μC/cm² of uncancelled charge.", "r²SCAN+rVV10": 69.9, "r²SCAN": 60.0, "PBEsol": 51.2, "LDA": -14.8, "one-shot HSE06": 89.3}, {"member": "4 × (H2O taken up) on each face", "note": "Its faces have over 11 μC/cm² of uncancelled charge. Some of its molecules are on no cation, and its levels depend on how those are turned, so they aren't compared.", "r²SCAN+rVV10": -18.0, "r²SCAN": -14.5, "PBEsol": -29.2, "LDA": -129.2, "one-shot HSE06": 31.3}, {"member": "5 × (H2O taken up) on each face", "note": "Its faces have over 11 μC/cm² of uncancelled charge. Some of its molecules are on no cation, and its levels depend on how those are turned, so they aren't compared.", "r²SCAN+rVV10": -89.9, "r²SCAN": -75.0, "PBEsol": -103.9, "LDA": -242.7, "one-shot HSE06": -18.2}, {"member": "6 × (H2O taken up) on each face", "note": "Its faces have over 11 μC/cm² of uncancelled charge. Some of its molecules are on no cation, and its levels depend on how those are turned, so they aren't compared.", "r²SCAN+rVV10": -171.2, "r²SCAN": -143.2, "PBEsol": -169.2, "LDA": -335.8, "one-shot HSE06": -68.2}], "agreement": {"margin": 3.0, "all methods": {"on_each_member's_sign": {"agree": 4, "disagree": 2}, "on_each_pair's_order": {"agree": 15, "disagree": 0}}, "r²SCAN against r²SCAN+rVV10": {"on_each_member's_sign": {"agree": 6, "disagree": 0}, "on_each_pair's_order": {"agree": 15, "disagree": 0}, "mean_difference": -4.97, "mean_absolute_difference_as_percent_of_the_mean_size": 14.2, "mean_absolute_difference_in_changes_between_members_as_percent_of_their_mean_size": 14.0}, "PBEsol against r²SCAN+rVV10": {"on_each_member's_sign": {"agree": 6, "disagree": 0}, "on_each_pair's_order": {"agree": 15, "disagree": 0}, "mean_difference": -21.4, "mean_absolute_difference_as_percent_of_the_mean_size": 15.3, "mean_absolute_difference_in_changes_between_members_as_percent_of_their_mean_size": 10.2}, "LDA against r²SCAN+rVV10": {"on_each_member's_sign": {"agree": 5, "disagree": 1}, "on_each_pair's_order": {"agree": 15, "disagree": 0}, "mean_difference": -101.0, "mean_absolute_difference_as_percent_of_the_mean_size": 70.3, "mean_absolute_difference_in_changes_between_members_as_percent_of_their_mean_size": 27.7}, "one-shot HSE06 against r²SCAN+rVV10": {"on_each_member's_sign": {"agree": 5, "disagree": 1}, "on_each_pair's_order": {"agree": 15, "disagree": 0}, "mean_difference": 30.3, "mean_absolute_difference_as_percent_of_the_mean_size": 35.2, "mean_absolute_difference_in_changes_between_members_as_percent_of_their_mean_size": 30.4}}}, {"quantity": "the energy of the change from the bare film, against free H2O at 0 K, in eV for each (H2O taken up)", "methods_and_checks": ["Single points, in VASP unless another code is named, on r²SCAN+rVV10 structures that the learned potential PET-MAD searched, at 0 K with static nuclei. One-shot HSE06 is HSE06's energy and levels on r²SCAN+rVV10's orbitals, without self-consistency. r²SCAN+rVV10's adsorption energies of water, with no vibrations, against 10 heats measured on oxides' powders: 39% off on average (our mark is 25%), and 10 are too large in size; the changes between them are 59% off (mark 50%), and 26 of 33 go the right way. This missed our marks. r²SCAN+rVV10's adsorption energies of water and ammonia, with no vibrations, against 6 from thermal desorption off single faces of TiO2 and MgO: 24% off on average (our mark is 25%), and 5 are too large in size; the changes between them are 40% off (mark 50%), and 6 of 6 go the right way. This met our marks. r²SCAN+rVV10's surface energies with water, against 7 measured on powders: 62% off on average (our mark is 25%), and 0 are too large in size; the changes between them are 92% off (mark 50%), and 13 of 17 go the right way. This missed our marks. A search with twice the effort, from another seed, found a lower form, by over 0.02 J/m², in 3 of 34 films with an ending or moved ions that keep their phase. The largest gain was 0.09 J/m², or 8% of their mean surface energy. The records give the forms so found, but a film with no such start may have missed as much."], "members": [{"member": "1 × (H2O taken up) on each face", "note": "A film that we count as having left this phase is 0.04 J/m² lower in r²SCAN+rVV10. Its faces have over 11 μC/cm² of uncancelled charge.", "r²SCAN+rVV10": -1.669, "r²SCAN": -1.533, "PBEsol": -1.525, "LDA": -1.96, "one-shot HSE06": -1.417}, {"member": "2 × (H2O taken up) on each face", "note": "A film that we count as having left this phase is 0.01 J/m² lower in r²SCAN+rVV10. Its faces have over 11 μC/cm² of uncancelled charge.", "r²SCAN+rVV10": -1.464, "r²SCAN": -1.33, "PBEsol": -1.294, "LDA": -1.692, "one-shot HSE06": -1.194}, {"member": "3 × (H2O taken up) on each face", "note": "Its faces have over 11 μC/cm² of uncancelled charge.", "r²SCAN+rVV10": -1.396, "r²SCAN": -1.25, "PBEsol": -1.233, "LDA": -1.643, "one-shot HSE06": -1.096}, {"member": "4 × (H2O taken up) on each face", "note": "Its faces have over 11 μC/cm² of uncancelled charge. Some of its molecules are on no cation, and its levels depend on how those are turned, so they aren't compared.", "r²SCAN+rVV10": -1.266, "r²SCAN": -1.124, "PBEsol": -1.126, "LDA": -1.519, "one-shot HSE06": -0.967}, {"member": "5 × (H2O taken up) on each face", "note": "Its faces have over 11 μC/cm² of uncancelled charge. Some of its molecules are on no cation, and its levels depend on how those are turned, so they aren't compared.", "r²SCAN+rVV10": -1.157, "r²SCAN": -1.02, "PBEsol": -1.05, "LDA": -1.442, "one-shot HSE06": -0.873}, {"member": "6 × (H2O taken up) on each face", "note": "Its faces have over 11 μC/cm² of uncancelled charge. Some of its molecules are on no cation, and its levels depend on how those are turned, so they aren't compared.", "r²SCAN+rVV10": -1.1, "r²SCAN": -0.964, "PBEsol": -0.984, "LDA": -1.357, "one-shot HSE06": -0.81}], "agreement": {"margin": 0.03, "all methods": {"on_each_member's_sign": {"agree": 6, "disagree": 0}, "on_each_pair's_order": {"agree": 15, "disagree": 0}}, "r²SCAN against r²SCAN+rVV10": {"on_each_member's_sign": {"agree": 6, "disagree": 0}, "on_each_pair's_order": {"agree": 15, "disagree": 0}, "mean_difference": 0.138, "mean_absolute_difference_as_percent_of_the_mean_size": 10.3, "mean_absolute_difference_in_changes_between_members_as_percent_of_their_mean_size": 2.0}, "PBEsol against r²SCAN+rVV10": {"on_each_member's_sign": {"agree": 6, "disagree": 0}, "on_each_pair's_order": {"agree": 15, "disagree": 0}, "mean_difference": 0.14, "mean_absolute_difference_as_percent_of_the_mean_size": 10.4, "mean_absolute_difference_in_changes_between_members_as_percent_of_their_mean_size": 11.8}, "LDA against r²SCAN+rVV10": {"on_each_member's_sign": {"agree": 6, "disagree": 0}, "on_each_pair's_order": {"agree": 15, "disagree": 0}, "mean_difference": -0.26, "mean_absolute_difference_as_percent_of_the_mean_size": 19.4, "mean_absolute_difference_in_changes_between_members_as_percent_of_their_mean_size": 11.1}, "one-shot HSE06 against r²SCAN+rVV10": {"on_each_member's_sign": {"agree": 6, "disagree": 0}, "on_each_pair's_order": {"agree": 15, "disagree": 0}, "mean_difference": 0.282, "mean_absolute_difference_as_percent_of_the_mean_size": 21.1, "mean_absolute_difference_in_changes_between_members_as_percent_of_their_mean_size": 8.5}}}, {"quantity": "the film's energy over the compound's usual crystal, against free HF at 0 K, in meV per cation", "methods_and_checks": ["Single points, in VASP unless another code is named, on r²SCAN+rVV10 structures that the learned potential PET-MAD searched, at 0 K with static nuclei. One-shot HSE06 is HSE06's energy and levels on r²SCAN+rVV10's orbitals, without self-consistency. It hasn't been checked against measurements. A search with twice the effort, from another seed, found a lower form, by over 0.02 J/m², in 3 of 34 films with an ending or moved ions that keep their phase. The largest gain was 0.09 J/m², or 8% of their mean surface energy. The records give the forms so found, but a film with no such start may have missed as much."], "members": [{"member": "1 × (HF taken up) on each face", "note": "A film that we count as having left this phase is 0.05 J/m² lower in r²SCAN+rVV10. Its faces have over 11 μC/cm² of uncancelled charge.", "r²SCAN+rVV10": 265.4, "r²SCAN": 222.7, "PBEsol": 218.2, "LDA": 235.6, "one-shot HSE06": 217.8}, {"member": "4 × (HF taken up) on each face", "note": "Its faces have over 11 μC/cm² of uncancelled charge. Some of its molecules are on no cation, and its levels depend on how those are turned, so they aren't compared.", "r²SCAN+rVV10": -201.1, "r²SCAN": -211.6, "PBEsol": -183.3, "LDA": -263.5, "one-shot HSE06": -160.8}], "agreement": {"margin": 3.0, "all methods": {"on_each_member's_sign": {"agree": 2, "disagree": 0}, "on_each_pair's_order": {"agree": 1, "disagree": 0}}, "r²SCAN against r²SCAN+rVV10": {"on_each_member's_sign": {"agree": 2, "disagree": 0}, "on_each_pair's_order": {"agree": 1, "disagree": 0}, "mean_difference": -26.6, "mean_absolute_difference_as_percent_of_the_mean_size": 11.4, "mean_absolute_difference_in_changes_between_members_as_percent_of_their_mean_size": 6.9}, "PBEsol against r²SCAN+rVV10": {"on_each_member's_sign": {"agree": 2, "disagree": 0}, "on_each_pair's_order": {"agree": 1, "disagree": 0}, "mean_difference": -14.7, "mean_absolute_difference_as_percent_of_the_mean_size": 13.9, "mean_absolute_difference_in_changes_between_members_as_percent_of_their_mean_size": 13.9}, "LDA against r²SCAN+rVV10": {"on_each_member's_sign": {"agree": 2, "disagree": 0}, "on_each_pair's_order": {"agree": 1, "disagree": 0}, "mean_difference": -46.1, "mean_absolute_difference_as_percent_of_the_mean_size": 19.8, "mean_absolute_difference_in_changes_between_members_as_percent_of_their_mean_size": 7.0}, "one-shot HSE06 against r²SCAN+rVV10": {"on_each_member's_sign": {"agree": 2, "disagree": 0}, "on_each_pair's_order": {"agree": 1, "disagree": 0}, "mean_difference": -3.65, "mean_absolute_difference_as_percent_of_the_mean_size": 18.8, "mean_absolute_difference_in_changes_between_members_as_percent_of_their_mean_size": 18.8}}}, {"quantity": "the energy of the change from the bare film, against free HF at 0 K, in eV for each (HF taken up)", "methods_and_checks": ["Single points, in VASP unless another code is named, on r²SCAN+rVV10 structures that the learned potential PET-MAD searched, at 0 K with static nuclei. One-shot HSE06 is HSE06's energy and levels on r²SCAN+rVV10's orbitals, without self-consistency. It hasn't been checked against measurements. A search with twice the effort, from another seed, found a lower form, by over 0.02 J/m², in 3 of 34 films with an ending or moved ions that keep their phase. The largest gain was 0.09 J/m², or 8% of their mean surface energy. The records give the forms so found, but a film with no such start may have missed as much."], "members": [{"member": "1 × (HF taken up) on each face", "note": "A film that we count as having left this phase is 0.05 J/m² lower in r²SCAN+rVV10. Its faces have over 11 μC/cm² of uncancelled charge.", "r²SCAN+rVV10": -2.232, "r²SCAN": -2.124, "PBEsol": -2.028, "LDA": -2.426, "one-shot HSE06": -2.003}, {"member": "4 × (HF taken up) on each face", "note": "Its faces have over 11 μC/cm² of uncancelled charge. Some of its molecules are on no cation, and its levels depend on how those are turned, so they aren't compared.", "r²SCAN+rVV10": -1.724, "r²SCAN": -1.617, "PBEsol": -1.511, "LDA": -1.854, "one-shot HSE06": -1.447}], "agreement": {"margin": 0.03, "all methods": {"on_each_member's_sign": {"agree": 2, "disagree": 0}, "on_each_pair's_order": {"agree": 1, "disagree": 0}}, "r²SCAN against r²SCAN+rVV10": {"on_each_member's_sign": {"agree": 2, "disagree": 0}, "on_each_pair's_order": {"agree": 1, "disagree": 0}, "mean_difference": 0.108, "mean_absolute_difference_as_percent_of_the_mean_size": 5.4, "mean_absolute_difference_in_changes_between_members_as_percent_of_their_mean_size": 0.2}, "PBEsol against r²SCAN+rVV10": {"on_each_member's_sign": {"agree": 2, "disagree": 0}, "on_each_pair's_order": {"agree": 1, "disagree": 0}, "mean_difference": 0.209, "mean_absolute_difference_as_percent_of_the_mean_size": 10.5, "mean_absolute_difference_in_changes_between_members_as_percent_of_their_mean_size": 1.8}, "LDA against r²SCAN+rVV10": {"on_each_member's_sign": {"agree": 2, "disagree": 0}, "on_each_pair's_order": {"agree": 1, "disagree": 0}, "mean_difference": -0.162, "mean_absolute_difference_as_percent_of_the_mean_size": 8.2, "mean_absolute_difference_in_changes_between_members_as_percent_of_their_mean_size": 12.6}, "one-shot HSE06 against r²SCAN+rVV10": {"on_each_member's_sign": {"agree": 2, "disagree": 0}, "on_each_pair's_order": {"agree": 1, "disagree": 0}, "mean_difference": 0.253, "mean_absolute_difference_as_percent_of_the_mean_size": 12.8, "mean_absolute_difference_in_changes_between_members_as_percent_of_their_mean_size": 9.4}}}, {"quantity": "the film's energy over the compound's usual crystal, against free HCl at 0 K, in meV per cation", "methods_and_checks": ["Single points, in VASP unless another code is named, on r²SCAN+rVV10 structures that the learned potential PET-MAD searched, at 0 K with static nuclei. One-shot HSE06 is HSE06's energy and levels on r²SCAN+rVV10's orbitals, without self-consistency. It hasn't been checked against measurements. A search with twice the effort, from another seed, found a lower form, by over 0.02 J/m², in 3 of 34 films with an ending or moved ions that keep their phase. The largest gain was 0.09 J/m², or 8% of their mean surface energy. The records give the forms so found, but a film with no such start may have missed as much."], "members": [{"member": "1 × (HCl taken up) on each face", "note": "A film that we count as having left this phase is 0.05 J/m² lower in r²SCAN+rVV10. Its faces have over 11 μC/cm² of uncancelled charge.", "r²SCAN+rVV10": 290.3, "r²SCAN": 254.2, "PBEsol": 246.1, "LDA": 264.2, "one-shot HSE06": 245.3}, {"member": "3 × (HCl taken up) on each face", "note": "Its faces have over 11 μC/cm² of uncancelled charge.", "r²SCAN+rVV10": 20.2, "r²SCAN": 28.1, "PBEsol": 24.1, "LDA": -37.6, "one-shot HSE06": 54.3}], "agreement": {"margin": 3.0, "all methods": {"on_each_member's_sign": {"agree": 1, "disagree": 1}, "on_each_pair's_order": {"agree": 1, "disagree": 0}}, "r²SCAN against r²SCAN+rVV10": {"on_each_member's_sign": {"agree": 2, "disagree": 0}, "on_each_pair's_order": {"agree": 1, "disagree": 0}, "mean_difference": -14.1, "mean_absolute_difference_as_percent_of_the_mean_size": 14.2, "mean_absolute_difference_in_changes_between_members_as_percent_of_their_mean_size": 16.3}, "PBEsol against r²SCAN+rVV10": {"on_each_member's_sign": {"agree": 2, "disagree": 0}, "on_each_pair's_order": {"agree": 1, "disagree": 0}, "mean_difference": -20.2, "mean_absolute_difference_as_percent_of_the_mean_size": 15.5, "mean_absolute_difference_in_changes_between_members_as_percent_of_their_mean_size": 17.8}, "LDA against r²SCAN+rVV10": {"on_each_member's_sign": {"agree": 1, "disagree": 1}, "on_each_pair's_order": {"agree": 1, "disagree": 0}, "mean_difference": -42.0, "mean_absolute_difference_as_percent_of_the_mean_size": 27.0, "mean_absolute_difference_in_changes_between_members_as_percent_of_their_mean_size": 11.7}, "one-shot HSE06 against r²SCAN+rVV10": {"on_each_member's_sign": {"agree": 2, "disagree": 0}, "on_each_pair's_order": {"agree": 1, "disagree": 0}, "mean_difference": -5.45, "mean_absolute_difference_as_percent_of_the_mean_size": 25.5, "mean_absolute_difference_in_changes_between_members_as_percent_of_their_mean_size": 29.3}}}, {"quantity": "the energy of the change from the bare film, against free HCl at 0 K, in eV for each (HCl taken up)", "methods_and_checks": ["Single points, in VASP unless another code is named, on r²SCAN+rVV10 structures that the learned potential PET-MAD searched, at 0 K with static nuclei. One-shot HSE06 is HSE06's energy and levels on r²SCAN+rVV10's orbitals, without self-consistency. It hasn't been checked against measurements. A search with twice the effort, from another seed, found a lower form, by over 0.02 J/m², in 3 of 34 films with an ending or moved ions that keep their phase. The largest gain was 0.09 J/m², or 8% of their mean surface energy. The records give the forms so found, but a film with no such start may have missed as much."], "members": [{"member": "1 × (HCl taken up) on each face", "note": "A film that we count as having left this phase is 0.05 J/m² lower in r²SCAN+rVV10. Its faces have over 11 μC/cm² of uncancelled charge.", "r²SCAN+rVV10": -1.982, "r²SCAN": -1.809, "PBEsol": -1.749, "LDA": -2.14, "one-shot HSE06": -1.728}, {"member": "3 × (HCl taken up) on each face", "note": "Its faces have over 11 μC/cm² of uncancelled charge.", "r²SCAN+rVV10": -1.561, "r²SCAN": -1.357, "PBEsol": -1.323, "LDA": -1.719, "one-shot HSE06": -1.213}], "agreement": {"margin": 0.03, "all methods": {"on_each_member's_sign": {"agree": 2, "disagree": 0}, "on_each_pair's_order": {"agree": 1, "disagree": 0}}, "r²SCAN against r²SCAN+rVV10": {"on_each_member's_sign": {"agree": 2, "disagree": 0}, "on_each_pair's_order": {"agree": 1, "disagree": 0}, "mean_difference": 0.189, "mean_absolute_difference_as_percent_of_the_mean_size": 10.6, "mean_absolute_difference_in_changes_between_members_as_percent_of_their_mean_size": 7.4}, "PBEsol against r²SCAN+rVV10": {"on_each_member's_sign": {"agree": 2, "disagree": 0}, "on_each_pair's_order": {"agree": 1, "disagree": 0}, "mean_difference": 0.235, "mean_absolute_difference_as_percent_of_the_mean_size": 13.3, "mean_absolute_difference_in_changes_between_members_as_percent_of_their_mean_size": 1.2}, "LDA against r²SCAN+rVV10": {"on_each_member's_sign": {"agree": 2, "disagree": 0}, "on_each_pair's_order": {"agree": 1, "disagree": 0}, "mean_difference": -0.158, "mean_absolute_difference_as_percent_of_the_mean_size": 8.9, "mean_absolute_difference_in_changes_between_members_as_percent_of_their_mean_size": 0.0}, "one-shot HSE06 against r²SCAN+rVV10": {"on_each_member's_sign": {"agree": 2, "disagree": 0}, "on_each_pair's_order": {"agree": 1, "disagree": 0}, "mean_difference": 0.301, "mean_absolute_difference_as_percent_of_the_mean_size": 17.0, "mean_absolute_difference_in_changes_between_members_as_percent_of_their_mean_size": 22.3}}}, {"quantity": "the film's energy over the compound's usual crystal, against free NH3 at 0 K, in meV per cation", "methods_and_checks": ["Single points, in VASP unless another code is named, on r²SCAN+rVV10 structures that the learned potential PET-MAD searched, at 0 K with static nuclei. One-shot HSE06 is HSE06's energy and levels on r²SCAN+rVV10's orbitals, without self-consistency. r²SCAN+rVV10's adsorption energies of water, with no vibrations, against 10 heats measured on oxides' powders: 39% off on average (our mark is 25%), and 10 are too large in size; the changes between them are 59% off (mark 50%), and 26 of 33 go the right way. This missed our marks. r²SCAN+rVV10's adsorption energies of water and ammonia, with no vibrations, against 6 from thermal desorption off single faces of TiO2 and MgO: 24% off on average (our mark is 25%), and 5 are too large in size; the changes between them are 40% off (mark 50%), and 6 of 6 go the right way. This met our marks. r²SCAN+rVV10's surface energies with water, against 7 measured on powders: 62% off on average (our mark is 25%), and 0 are too large in size; the changes between them are 92% off (mark 50%), and 13 of 17 go the right way. This missed our marks. A search with twice the effort, from another seed, found a lower form, by over 0.02 J/m², in 3 of 34 films with an ending or moved ions that keep their phase. The largest gain was 0.09 J/m², or 8% of their mean surface energy. The records give the forms so found, but a film with no such start may have missed as much."], "members": [{"member": "1 × (NH3 taken up) on each face", "note": "Its faces have over 11 μC/cm² of uncancelled charge.", "r²SCAN+rVV10": 347.2, "r²SCAN": 309.8, "PBEsol": 291.3, "LDA": 309.8, "one-shot HSE06": 304.1}, {"member": "3 × (NH3 taken up) on each face", "note": "Its faces have over 11 μC/cm² of uncancelled charge. The first empty level of the film lies so near the vacuum's that it may be a state of the vacuum.", "r²SCAN+rVV10": 172.5, "r²SCAN": 172.9, "PBEsol": 143.7, "LDA": 82.7, "one-shot HSE06": 201.1}], "agreement": {"margin": 3.0, "all methods": {"on_each_member's_sign": {"agree": 2, "disagree": 0}, "on_each_pair's_order": {"agree": 1, "disagree": 0}}, "r²SCAN against r²SCAN+rVV10": {"on_each_member's_sign": {"agree": 2, "disagree": 0}, "on_each_pair's_order": {"agree": 1, "disagree": 0}, "mean_difference": -18.5, "mean_absolute_difference_as_percent_of_the_mean_size": 7.3, "mean_absolute_difference_in_changes_between_members_as_percent_of_their_mean_size": 21.6}, "PBEsol against r²SCAN+rVV10": {"on_each_member's_sign": {"agree": 2, "disagree": 0}, "on_each_pair's_order": {"agree": 1, "disagree": 0}, "mean_difference": -42.3, "mean_absolute_difference_as_percent_of_the_mean_size": 16.3, "mean_absolute_difference_in_changes_between_members_as_percent_of_their_mean_size": 15.5}, "LDA against r²SCAN+rVV10": {"on_each_member's_sign": {"agree": 2, "disagree": 0}, "on_each_pair's_order": {"agree": 1, "disagree": 0}, "mean_difference": -63.6, "mean_absolute_difference_as_percent_of_the_mean_size": 24.5, "mean_absolute_difference_in_changes_between_members_as_percent_of_their_mean_size": 30.0}, "one-shot HSE06 against r²SCAN+rVV10": {"on_each_member's_sign": {"agree": 2, "disagree": 0}, "on_each_pair's_order": {"agree": 1, "disagree": 0}, "mean_difference": -7.25, "mean_absolute_difference_as_percent_of_the_mean_size": 13.8, "mean_absolute_difference_in_changes_between_members_as_percent_of_their_mean_size": 41.0}}}, {"quantity": "the energy of the change from the bare film, against free NH3 at 0 K, in eV for each (NH3 taken up)", "methods_and_checks": ["Single points, in VASP unless another code is named, on r²SCAN+rVV10 structures that the learned potential PET-MAD searched, at 0 K with static nuclei. One-shot HSE06 is HSE06's energy and levels on r²SCAN+rVV10's orbitals, without self-consistency. r²SCAN+rVV10's adsorption energies of water, with no vibrations, against 10 heats measured on oxides' powders: 39% off on average (our mark is 25%), and 10 are too large in size; the changes between them are 59% off (mark 50%), and 26 of 33 go the right way. This missed our marks. r²SCAN+rVV10's adsorption energies of water and ammonia, with no vibrations, against 6 from thermal desorption off single faces of TiO2 and MgO: 24% off on average (our mark is 25%), and 5 are too large in size; the changes between them are 40% off (mark 50%), and 6 of 6 go the right way. This met our marks. r²SCAN+rVV10's surface energies with water, against 7 measured on powders: 62% off on average (our mark is 25%), and 0 are too large in size; the changes between them are 92% off (mark 50%), and 13 of 17 go the right way. This missed our marks. A search with twice the effort, from another seed, found a lower form, by over 0.02 J/m², in 3 of 34 films with an ending or moved ions that keep their phase. The largest gain was 0.09 J/m², or 8% of their mean surface energy. The records give the forms so found, but a film with no such start may have missed as much."], "members": [{"member": "1 × (NH3 taken up) on each face", "note": "Its faces have over 11 μC/cm² of uncancelled charge.", "r²SCAN+rVV10": -1.414, "r²SCAN": -1.253, "PBEsol": -1.297, "LDA": -1.684, "one-shot HSE06": -1.14}, {"member": "3 × (NH3 taken up) on each face", "note": "Its faces have over 11 μC/cm² of uncancelled charge. The first empty level of the film lies so near the vacuum's that it may be a state of the vacuum.", "r²SCAN+rVV10": -1.054, "r²SCAN": -0.874, "PBEsol": -0.925, "LDA": -1.318, "one-shot HSE06": -0.723}], "agreement": {"margin": 0.03, "all methods": {"on_each_member's_sign": {"agree": 2, "disagree": 0}, "on_each_pair's_order": {"agree": 1, "disagree": 0}}, "r²SCAN against r²SCAN+rVV10": {"on_each_member's_sign": {"agree": 2, "disagree": 0}, "on_each_pair's_order": {"agree": 1, "disagree": 0}, "mean_difference": 0.171, "mean_absolute_difference_as_percent_of_the_mean_size": 13.8, "mean_absolute_difference_in_changes_between_members_as_percent_of_their_mean_size": 5.3}, "PBEsol against r²SCAN+rVV10": {"on_each_member's_sign": {"agree": 2, "disagree": 0}, "on_each_pair's_order": {"agree": 1, "disagree": 0}, "mean_difference": 0.123, "mean_absolute_difference_as_percent_of_the_mean_size": 10.0, "mean_absolute_difference_in_changes_between_members_as_percent_of_their_mean_size": 3.3}, "LDA against r²SCAN+rVV10": {"on_each_member's_sign": {"agree": 2, "disagree": 0}, "on_each_pair's_order": {"agree": 1, "disagree": 0}, "mean_difference": -0.267, "mean_absolute_difference_as_percent_of_the_mean_size": 21.6, "mean_absolute_difference_in_changes_between_members_as_percent_of_their_mean_size": 1.7}, "one-shot HSE06 against r²SCAN+rVV10": {"on_each_member's_sign": {"agree": 2, "disagree": 0}, "on_each_pair's_order": {"agree": 1, "disagree": 0}, "mean_difference": 0.303, "mean_absolute_difference_as_percent_of_the_mean_size": 24.5, "mean_absolute_difference_in_changes_between_members_as_percent_of_their_mean_size": 15.8}}}, {"quantity": "the film's energy over the compound's usual crystal, against free HF and H2O at 0 K, in meV per cation", "methods_and_checks": ["Single points, in VASP unless another code is named, on r²SCAN+rVV10 structures that the learned potential PET-MAD searched, at 0 K with static nuclei. One-shot HSE06 is HSE06's energy and levels on r²SCAN+rVV10's orbitals, without self-consistency. It hasn't been checked against measurements. A search with twice the effort, from another seed, found a lower form, by over 0.02 J/m², in 3 of 34 films with an ending or moved ions that keep their phase. The largest gain was 0.09 J/m², or 8% of their mean surface energy. The records give the forms so found, but a film with no such start may have missed as much."], "members": [{"member": "1 × (O replaced by 2 F) on each face", "note": "A film that we count as having left this phase is 0.05 J/m² lower in r²SCAN+rVV10. Its faces have over 11 μC/cm² of uncancelled charge.", "r²SCAN+rVV10": 242.0, "r²SCAN": 194.3, "PBEsol": 202.3, "LDA": 232.0, "one-shot HSE06": 191.8}, {"member": "2 × (O replaced by 2 F) on each face", "note": "A film that we count as having left this phase is 0.06 J/m² lower in r²SCAN+rVV10. Its faces have over 11 μC/cm² of uncancelled charge.", "r²SCAN+rVV10": 48.3, "r²SCAN": 5.8, "PBEsol": 34.2, "LDA": 40.2, "one-shot HSE06": 19.6}, {"member": "4 × (O replaced by 2 F) on each face", "note": "Its faces have over 11 μC/cm² of uncancelled charge.", "r²SCAN+rVV10": -263.7, "r²SCAN": -297.2, "PBEsol": -224.3, "LDA": -268.9, "one-shot HSE06": -242.5}], "agreement": {"margin": 3.0, "all methods": {"on_each_member's_sign": {"agree": 3, "disagree": 0}, "on_each_pair's_order": {"agree": 3, "disagree": 0}}, "r²SCAN against r²SCAN+rVV10": {"on_each_member's_sign": {"agree": 3, "disagree": 0}, "on_each_pair's_order": {"agree": 3, "disagree": 0}, "mean_difference": -41.2, "mean_absolute_difference_as_percent_of_the_mean_size": 22.3, "mean_absolute_difference_in_changes_between_members_as_percent_of_their_mean_size": 2.8}, "PBEsol against r²SCAN+rVV10": {"on_each_member's_sign": {"agree": 3, "disagree": 0}, "on_each_pair's_order": {"agree": 3, "disagree": 0}, "mean_difference": -4.8, "mean_absolute_difference_as_percent_of_the_mean_size": 16.8, "mean_absolute_difference_in_changes_between_members_as_percent_of_their_mean_size": 15.6}, "LDA against r²SCAN+rVV10": {"on_each_member's_sign": {"agree": 3, "disagree": 0}, "on_each_pair's_order": {"agree": 3, "disagree": 0}, "mean_difference": -7.77, "mean_absolute_difference_as_percent_of_the_mean_size": 4.2, "mean_absolute_difference_in_changes_between_members_as_percent_of_their_mean_size": 0.9}, "one-shot HSE06 against r²SCAN+rVV10": {"on_each_member's_sign": {"agree": 3, "disagree": 0}, "on_each_pair's_order": {"agree": 3, "disagree": 0}, "mean_difference": -19.2, "mean_absolute_difference_as_percent_of_the_mean_size": 18.1, "mean_absolute_difference_in_changes_between_members_as_percent_of_their_mean_size": 14.1}}}, {"quantity": "the energy of the change from the bare film, against free HF and H2O at 0 K, in eV for each (O replaced by 2 F)", "methods_and_checks": ["Single points, in VASP unless another code is named, on r²SCAN+rVV10 structures that the learned potential PET-MAD searched, at 0 K with static nuclei. One-shot HSE06 is HSE06's energy and levels on r²SCAN+rVV10's orbitals, without self-consistency. It hasn't been checked against measurements. A search with twice the effort, from another seed, found a lower form, by over 0.02 J/m², in 3 of 34 films with an ending or moved ions that keep their phase. The largest gain was 0.09 J/m², or 8% of their mean surface energy. The records give the forms so found, but a film with no such start may have missed as much."], "members": [{"member": "1 × (O replaced by 2 F) on each face", "note": "A film that we count as having left this phase is 0.05 J/m² lower in r²SCAN+rVV10. Its faces have over 11 μC/cm² of uncancelled charge.", "r²SCAN+rVV10": -2.466, "r²SCAN": -2.408, "PBEsol": -2.187, "LDA": -2.462, "one-shot HSE06": -2.262}, {"member": "2 × (O replaced by 2 F) on each face", "note": "A film that we count as having left this phase is 0.06 J/m² lower in r²SCAN+rVV10. Its faces have over 11 μC/cm² of uncancelled charge.", "r²SCAN+rVV10": -2.201, "r²SCAN": -2.146, "PBEsol": -1.934, "LDA": -2.19, "one-shot HSE06": -1.993}, {"member": "4 × (O replaced by 2 F) on each face", "note": "Its faces have over 11 μC/cm² of uncancelled charge.", "r²SCAN+rVV10": -1.881, "r²SCAN": -1.831, "PBEsol": -1.613, "LDA": -1.868, "one-shot HSE06": -1.652}], "agreement": {"margin": 0.03, "all methods": {"on_each_member's_sign": {"agree": 3, "disagree": 0}, "on_each_pair's_order": {"agree": 3, "disagree": 0}}, "r²SCAN against r²SCAN+rVV10": {"on_each_member's_sign": {"agree": 3, "disagree": 0}, "on_each_pair's_order": {"agree": 3, "disagree": 0}, "mean_difference": 0.0543, "mean_absolute_difference_as_percent_of_the_mean_size": 2.5, "mean_absolute_difference_in_changes_between_members_as_percent_of_their_mean_size": 1.4}, "PBEsol against r²SCAN+rVV10": {"on_each_member's_sign": {"agree": 3, "disagree": 0}, "on_each_pair's_order": {"agree": 3, "disagree": 0}, "mean_difference": 0.271, "mean_absolute_difference_as_percent_of_the_mean_size": 12.4, "mean_absolute_difference_in_changes_between_members_as_percent_of_their_mean_size": 2.1}, "LDA against r²SCAN+rVV10": {"on_each_member's_sign": {"agree": 3, "disagree": 0}, "on_each_pair's_order": {"agree": 3, "disagree": 0}, "mean_difference": 0.00933, "mean_absolute_difference_as_percent_of_the_mean_size": 0.4, "mean_absolute_difference_in_changes_between_members_as_percent_of_their_mean_size": 1.5}, "one-shot HSE06 against r²SCAN+rVV10": {"on_each_member's_sign": {"agree": 3, "disagree": 0}, "on_each_pair's_order": {"agree": 3, "disagree": 0}, "mean_difference": 0.214, "mean_absolute_difference_as_percent_of_the_mean_size": 9.8, "mean_absolute_difference_in_changes_between_members_as_percent_of_their_mean_size": 4.3}}}, {"quantity": "the film's energy over the compound's usual crystal, against free NH3 and H2O at 0 K, in meV per cation", "methods_and_checks": ["Single points, in VASP unless another code is named, on r²SCAN+rVV10 structures that the learned potential PET-MAD searched, at 0 K with static nuclei. One-shot HSE06 is HSE06's energy and levels on r²SCAN+rVV10's orbitals, without self-consistency. It hasn't been checked against measurements. A search with twice the effort, from another seed, found a lower form, by over 0.02 J/m², in 3 of 34 films with an ending or moved ions that keep their phase. The largest gain was 0.09 J/m², or 8% of their mean surface energy. The records give the forms so found, but a film with no such start may have missed as much."], "members": [{"member": "2 × (O replaced by NH) on each face", "note": "Its faces have over 11 μC/cm² of uncancelled charge.", "r²SCAN+rVV10": 684.0, "r²SCAN": 637.7, "PBEsol": 602.9, "LDA": 659.4, "one-shot HSE06": 605.2}, {"member": "4 × (O replaced by NH) on each face", "note": "Its faces have over 11 μC/cm² of uncancelled charge.", "r²SCAN+rVV10": 919.5, "r²SCAN": 880.1, "PBEsol": 813.4, "LDA": 869.6, "one-shot HSE06": 829.7}, {"member": "1 × (3 O replaced by 2 N) on each face", "note": "Its faces have over 11 μC/cm² of uncancelled charge.", "r²SCAN+rVV10": 982.7, "r²SCAN": 919.9, "PBEsol": 855.8, "LDA": 952.8, "one-shot HSE06": 860.3}], "agreement": {"margin": 3.0, "all methods": {"on_each_member's_sign": {"agree": 3, "disagree": 0}, "on_each_pair's_order": {"agree": 3, "disagree": 0}}, "r²SCAN against r²SCAN+rVV10": {"on_each_member's_sign": {"agree": 3, "disagree": 0}, "on_each_pair's_order": {"agree": 3, "disagree": 0}, "mean_difference": -49.5, "mean_absolute_difference_as_percent_of_the_mean_size": 5.7, "mean_absolute_difference_in_changes_between_members_as_percent_of_their_mean_size": 7.8}, "PBEsol against r²SCAN+rVV10": {"on_each_member's_sign": {"agree": 3, "disagree": 0}, "on_each_pair's_order": {"agree": 3, "disagree": 0}, "mean_difference": -105.0, "mean_absolute_difference_as_percent_of_the_mean_size": 12.1, "mean_absolute_difference_in_changes_between_members_as_percent_of_their_mean_size": 15.3}, "LDA against r²SCAN+rVV10": {"on_each_member's_sign": {"agree": 3, "disagree": 0}, "on_each_pair's_order": {"agree": 3, "disagree": 0}, "mean_difference": -34.8, "mean_absolute_difference_as_percent_of_the_mean_size": 4.0, "mean_absolute_difference_in_changes_between_members_as_percent_of_their_mean_size": 8.5}, "one-shot HSE06 against r²SCAN+rVV10": {"on_each_member's_sign": {"agree": 3, "disagree": 0}, "on_each_pair's_order": {"agree": 3, "disagree": 0}, "mean_difference": -97.0, "mean_absolute_difference_as_percent_of_the_mean_size": 11.3, "mean_absolute_difference_in_changes_between_members_as_percent_of_their_mean_size": 14.6}}}, {"quantity": "the energy of the change from the bare film, against free NH3 and H2O at 0 K, in eV for each (O replaced by NH)", "methods_and_checks": ["Single points, in VASP unless another code is named, on r²SCAN+rVV10 structures that the learned potential PET-MAD searched, at 0 K with static nuclei. One-shot HSE06 is HSE06's energy and levels on r²SCAN+rVV10's orbitals, without self-consistency. It hasn't been checked against measurements. A search with twice the effort, from another seed, found a lower form, by over 0.02 J/m², in 3 of 34 films with an ending or moved ions that keep their phase. The largest gain was 0.09 J/m², or 8% of their mean surface energy. The records give the forms so found, but a film with no such start may have missed as much."], "members": [{"member": "2 × (O replaced by NH) on each face", "note": "Its faces have over 11 μC/cm² of uncancelled charge.", "r²SCAN+rVV10": 0.977, "r²SCAN": 1.013, "PBEsol": 0.909, "LDA": 0.906, "one-shot HSE06": 0.936}, {"member": "4 × (O replaced by NH) on each face", "note": "Its faces have over 11 μC/cm² of uncancelled charge.", "r²SCAN+rVV10": 1.077, "r²SCAN": 1.112, "PBEsol": 0.981, "LDA": 0.978, "one-shot HSE06": 1.029}], "agreement": {"margin": 0.03, "all methods": {"on_each_member's_sign": {"agree": 2, "disagree": 0}, "on_each_pair's_order": {"agree": 1, "disagree": 0}}, "r²SCAN against r²SCAN+rVV10": {"on_each_member's_sign": {"agree": 2, "disagree": 0}, "on_each_pair's_order": {"agree": 1, "disagree": 0}, "mean_difference": 0.0355, "mean_absolute_difference_as_percent_of_the_mean_size": 3.5, "mean_absolute_difference_in_changes_between_members_as_percent_of_their_mean_size": 1.0}, "PBEsol against r²SCAN+rVV10": {"on_each_member's_sign": {"agree": 2, "disagree": 0}, "on_each_pair's_order": {"agree": 1, "disagree": 0}, "mean_difference": -0.082, "mean_absolute_difference_as_percent_of_the_mean_size": 8.0, "mean_absolute_difference_in_changes_between_members_as_percent_of_their_mean_size": 28.0}, "LDA against r²SCAN+rVV10": {"on_each_member's_sign": {"agree": 2, "disagree": 0}, "on_each_pair's_order": {"agree": 1, "disagree": 0}, "mean_difference": -0.085, "mean_absolute_difference_as_percent_of_the_mean_size": 8.3, "mean_absolute_difference_in_changes_between_members_as_percent_of_their_mean_size": 28.0}, "one-shot HSE06 against r²SCAN+rVV10": {"on_each_member's_sign": {"agree": 2, "disagree": 0}, "on_each_pair's_order": {"agree": 1, "disagree": 0}, "mean_difference": -0.0445, "mean_absolute_difference_as_percent_of_the_mean_size": 4.3, "mean_absolute_difference_in_changes_between_members_as_percent_of_their_mean_size": 7.0}}}, {"quantity": "the film's energy over the compound's usual crystal, against free O2 at 0 K, in meV per cation", "methods_and_checks": ["Single points, in VASP unless another code is named, on r²SCAN+rVV10 structures that the learned potential PET-MAD searched, at 0 K with static nuclei. One-shot HSE06 is HSE06's energy and levels on r²SCAN+rVV10's orbitals, without self-consistency. It hasn't been checked against measurements. A search with twice the effort, from another seed, found a lower form, by over 0.02 J/m², in 3 of 34 films with an ending or moved ions that keep their phase. The largest gain was 0.09 J/m², or 8% of their mean surface energy. The records give the forms so found, but a film with no such start may have missed as much."], "members": [{"member": "1 × (O added as a peroxide) on each face", "note": "A film that we count as having left this phase is 0.07 J/m² lower in r²SCAN+rVV10. Its faces have over 11 μC/cm² of uncancelled charge.", "r²SCAN+rVV10": 497.8, "r²SCAN": 454.8, "PBEsol": 430.3, "LDA": 457.0, "one-shot HSE06": 454.0}, {"member": "4 × (O added as a peroxide) on each face", "note": "Its faces have over 11 μC/cm² of uncancelled charge. A triplet of the film was tried, and didn't converge.", "r²SCAN+rVV10": 656.9, "r²SCAN": 644.5, "PBEsol": 557.6, "LDA": 489.3, "one-shot HSE06": 680.0}], "agreement": {"margin": 3.0, "all methods": {"on_each_member's_sign": {"agree": 2, "disagree": 0}, "on_each_pair's_order": {"agree": 1, "disagree": 0}}, "r²SCAN against r²SCAN+rVV10": {"on_each_member's_sign": {"agree": 2, "disagree": 0}, "on_each_pair's_order": {"agree": 1, "disagree": 0}, "mean_difference": -27.7, "mean_absolute_difference_as_percent_of_the_mean_size": 4.8, "mean_absolute_difference_in_changes_between_members_as_percent_of_their_mean_size": 19.2}, "PBEsol against r²SCAN+rVV10": {"on_each_member's_sign": {"agree": 2, "disagree": 0}, "on_each_pair's_order": {"agree": 1, "disagree": 0}, "mean_difference": -83.4, "mean_absolute_difference_as_percent_of_the_mean_size": 14.4, "mean_absolute_difference_in_changes_between_members_as_percent_of_their_mean_size": 20.0}, "LDA against r²SCAN+rVV10": {"on_each_member's_sign": {"agree": 2, "disagree": 0}, "on_each_pair's_order": {"agree": 1, "disagree": 0}, "mean_difference": -104.0, "mean_absolute_difference_as_percent_of_the_mean_size": 18.0, "mean_absolute_difference_in_changes_between_members_as_percent_of_their_mean_size": 79.7}, "one-shot HSE06 against r²SCAN+rVV10": {"on_each_member's_sign": {"agree": 2, "disagree": 0}, "on_each_pair's_order": {"agree": 1, "disagree": 0}, "mean_difference": -10.3, "mean_absolute_difference_as_percent_of_the_mean_size": 5.8, "mean_absolute_difference_in_changes_between_members_as_percent_of_their_mean_size": 42.0}}}, {"quantity": "the energy of the change from the bare film, against free O2 at 0 K, in eV for each (O added as a peroxide)", "methods_and_checks": ["Single points, in VASP unless another code is named, on r²SCAN+rVV10 structures that the learned potential PET-MAD searched, at 0 K with static nuclei. One-shot HSE06 is HSE06's energy and levels on r²SCAN+rVV10's orbitals, without self-consistency. It hasn't been checked against measurements. A search with twice the effort, from another seed, found a lower form, by over 0.02 J/m², in 3 of 34 films with an ending or moved ions that keep their phase. The largest gain was 0.09 J/m², or 8% of their mean surface energy. The records give the forms so found, but a film with no such start may have missed as much."], "members": [{"member": "1 × (O added as a peroxide) on each face", "note": "A film that we count as having left this phase is 0.07 J/m² lower in r²SCAN+rVV10. Its faces have over 11 μC/cm² of uncancelled charge.", "r²SCAN+rVV10": 0.093, "r²SCAN": 0.196, "PBEsol": 0.092, "LDA": -0.212, "one-shot HSE06": 0.359}, {"member": "4 × (O added as a peroxide) on each face", "note": "Its faces have over 11 μC/cm² of uncancelled charge. A triplet of the film was tried, and didn't converge.", "r²SCAN+rVV10": 0.421, "r²SCAN": 0.524, "PBEsol": 0.341, "LDA": 0.028, "one-shot HSE06": 0.655}], "agreement": {"margin": 0.03, "all methods": {"on_each_member's_sign": {"agree": 0, "disagree": 1, "too_close_to_tell": 1}, "on_each_pair's_order": {"agree": 1, "disagree": 0}}, "r²SCAN against r²SCAN+rVV10": {"on_each_member's_sign": {"agree": 2, "disagree": 0}, "on_each_pair's_order": {"agree": 1, "disagree": 0}, "mean_difference": 0.103, "mean_absolute_difference_as_percent_of_the_mean_size": 40.1, "mean_absolute_difference_in_changes_between_members_as_percent_of_their_mean_size": 0.0}, "PBEsol against r²SCAN+rVV10": {"on_each_member's_sign": {"agree": 2, "disagree": 0}, "on_each_pair's_order": {"agree": 1, "disagree": 0}, "mean_difference": -0.0405, "mean_absolute_difference_as_percent_of_the_mean_size": 15.8, "mean_absolute_difference_in_changes_between_members_as_percent_of_their_mean_size": 24.1}, "LDA against r²SCAN+rVV10": {"on_each_member's_sign": {"agree": 0, "disagree": 1, "too_close_to_tell": 1}, "on_each_pair's_order": {"agree": 1, "disagree": 0}, "mean_difference": -0.349, "mean_absolute_difference_as_percent_of_the_mean_size": 135.8, "mean_absolute_difference_in_changes_between_members_as_percent_of_their_mean_size": 26.8}, "one-shot HSE06 against r²SCAN+rVV10": {"on_each_member's_sign": {"agree": 2, "disagree": 0}, "on_each_pair's_order": {"agree": 1, "disagree": 0}, "mean_difference": 0.25, "mean_absolute_difference_as_percent_of_the_mean_size": 97.3, "mean_absolute_difference_in_changes_between_members_as_percent_of_their_mean_size": 9.8}}}]}